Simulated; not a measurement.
{"property": "hyperfine couplings of a paramagnetic defect, as ESR and ENDOR would see them", "host": "β-Si₃N₄", "formula": "Si3N4", "defect": "P on a site of Si next to P on a site of Si", "symbol": "P_Si–P_Si", "charge": -1, "spin_S": "1/2", "method": "Every coupling is calculated by DFT, and not measured, in the plane-wave PAW program VASP 6.6.1 (a patched build), with the tensors as in Szász, Hornos, Marsman and Gali (Phys. Rev. B 88, 075202). Each is under its method's name: the screened hybrid HSE06; DD-PBE0, an unscreened hybrid with a share of 1/ε∞ = 0.248 of exact exchange (with ε∞ from r²SCAN in our DFT code); the meta-GGA r²SCAN; or the GGA PBEsol. With less exact exchange a trapped carrier tends to spread further. The cell has 168 sites, on r²SCAN's lattice from our DFT code, with the Γ point alone, a cutoff of 400 eV and the PAW files N, P_GW and Si_GW. The starting structure and the spin came from an earlier search over sites, shapes and spins, in r²SCAN and HSE06 in our DFT code. HSE06 relaxed it at that spin, aiming at forces under 0.05 eV/Å. Each method was then made self-consistent at that one structure and spin, from HSE06's orbitals. The contact term includes VASP's perturbative term for the core's polarisation at N, which VASP finds with a GGA's potential in every method. It leaves out the frozen core's polarisation at P and Si. The calculation is scalar-relativistic, with no spin–orbit coupling, and so has no g shift and no orbital term. It has no vibrations either. Nuclear spins, moments and abundances are from EasySpin's table, after Stone (IAEA INDC(NDS)-0658 and 0650).", "lab_check": "For nuclei other than transition-metal guests' own, the method passed its check against 73 measured couplings of 45 centres: HSE06's median error in a coupling's size was 7%, with 65 within 30%. DD-PBE0's was 7%, r²SCAN's 10% and PBEsol's 19%. HSE06's median error in 16 measured quadrupole couplings' sizes was 8%, and 58 of 71 centres had the point group of their source's model. Signs weren't checked, and many of the measured values were read from abstracts or from others' tables. Another 8 measured centres have no finished calculation.", "known_error": "In tests in HSE06 on a few centres, the largest coupling of the atom with the most spin changed by up to 7% in a cell twice as large (5 centres, in SiC, AlN, Si₃N₄ and HfO₂), by up to 3% with a higher cutoff and finer grids (9 centres), and by under 1% when relaxed further (10). In the first two of those tests, weaker couplings changed by up to 11% and 6%. All of those were at the Γ point. For five more centres in smaller cells of InGaZnO₄, In₂O₃ and ZnO, three of them at a mean-value point, the higher cutoff and finer grids changed none by over 4%. In narrower gaps the spin reaches further, and the errors are larger: for Se⁺ in Si, in PBEsol, 512 sites on a mesh changed the nearest Si's coupling by about 20%, and a weaker one by over a factor of two. Each PAW file was tested on a few small radicals or free ions, against all-electron X2C in PySCF in the same functional, with the coupling's operator by our own code. Each isotope below has VASP's error in a for the worst test with s-like spin, and for the worst with pure p or d spin, whose a comes from polarisation alone, where there was such a test. Those errors are percentages of the all-electron HSE06 value, and a positive one lies on the side away from zero. With p or d spin, much of r²SCAN's and PBEsol's difference from HSE06 in a is this error in the core's treatment, so b and the atoms' spins compare the functionals more fairly. The field gradients weren't tested in that way. Quadrupole couplings of B, Zn, Ga, Ge and In may be somewhat off. Searching 61 defects again, with three times the random moves, found a lower state at 7 of their 183 stable charges (4%).", "definitions": "Couplings are for H = S·A·I, with the state's whole spin S, and include the sign of the isotope's magnetic moment. The isotropic part a is the contact term. The axial part b is half of the dipolar principal value of largest size, so an axial tensor has a + 2b along its axis and a − b across it. At g = 2, 28.0 MHz splits a line by 1 mT. Vzz is the electric field gradient's principal value of largest size, and η is |Vxx − Vyy|/|Vzz|. In the methods other than HSE06, b and Vzz are from the principal values whose axes lie nearest to HSE06's. An atom's spin is the net spin, in electrons, of all the space that is nearer to it than to any other atom, so a vacancy's is shared among its neighbours. The parts by angular momentum are those within its PAW sphere, which misses much of a diffuse orbital and can take in some of a neighbour's. Places are in Å from the defect's middle. They and the axes are in the Cartesian frame of the primitive cell below. A small v is a vacancy.", "notes": ["In the search this charge was never the lowest, at any Fermi level in the gap, so it would be seen only out of equilibrium, as after light or irradiation."], "structure_in_HSE06": {"in_words": "One P lies between the sites, with 2 N at 1.73 to 1.76 Å. One P lies on a 4-fold site of Si, with 4 N at 1.54 to 1.70 Å. A 4-fold site of Si is empty, 1.67 Å from the P and 2.96 Å from the P. Those two atoms are 4.57 Å apart.", "atoms_as_element_x_y_z_spin": ["P 1.47 1.45 0.22 0.58", "P -1.63 -1.90 -0.11 0.00", "N -1.55 -0.36 -0.10 0.00", "N -0.12 -2.66 -0.11 0.00", "N -2.40 -2.49 -1.51 0.00", "N -2.40 -2.49 1.29 0.00", "N -0.05 2.24 -0.07 0.05", "N 1.15 0.14 1.35 0.06", "N 1.07 -0.09 -1.65 0.10"]}, "spin_on_all_atoms_by_element": {"HSE06": {"N": 0.32, "P": 0.58, "Si": 0.11}, "DD-PBE0": {"N": 0.32, "P": 0.58, "Si": 0.11}, "r²SCAN": {"N": 0.32, "P": 0.57, "Si": 0.11}, "PBEsol": {"N": 0.34, "P": 0.53, "Si": 0.13}}, "isotopes": {"³¹P": {"I": "1/2", "γ/2π_MHz/T": 17.251, "natural_abundance_percent": 100.0, "tests_on_radicals": {"with s-like spin": {"all_electron_a_in_HSE06_MHz": 1159, "VASP's_error_percent": {"HSE06": 2, "r²SCAN": -4, "PBEsol": 3}}, "with pure p spin": {"all_electron_a_in_HSE06_MHz": 131, "VASP's_error_percent": {"HSE06": 14, "r²SCAN": -21, "PBEsol": 31}}, "VASP's_error_in_b_in_HSE06_percent": -1}}, "¹⁴N": {"I": "1", "γ/2π_MHz/T": 3.078, "Q_barn": 0.02044, "natural_abundance_percent": 99.632, "tests_on_radicals": {"with s-like spin": {"all_electron_a_in_HSE06_MHz": 127, "VASP's_error_percent": {"HSE06": 2, "r²SCAN": 13, "PBEsol": 5}}, "with pure p spin": {"all_electron_a_in_HSE06_MHz": 26.2, "VASP's_error_percent": {"HSE06": 6, "r²SCAN": 67, "PBEsol": 22}}, "VASP's_error_in_b_in_HSE06_percent": 3}}, "²⁹Si": {"I": "1/2", "γ/2π_MHz/T": -8.465, "natural_abundance_percent": 4.6832, "tests_on_radicals": {"with s-like spin": {"all_electron_a_in_HSE06_MHz": -416, "VASP's_error_percent": {"HSE06": 1, "r²SCAN": -5, "PBEsol": 2}}, "with pure p spin": {"all_electron_a_in_HSE06_MHz": -145, "VASP's_error_percent": {"HSE06": 3, "r²SCAN": -15, "PBEsol": 8}}, "VASP's_error_in_b_in_HSE06_percent": -1}}}, "about_the_shells": "No symmetry was imposed on the runs. The approximate point group has those of the crystal's operations that keep the nearby atoms within 0.07 Å (0.2 Å in a flexible network, if its bonds match), and the main spins and their couplings within 15%, in HSE06 or on a mesh if one was run. Spins and tensors are averaged over it, since the supercell and its k-point often have less symmetry than the defect. Where they split like nuclei by more than that, the group found is too low. A shell is the nuclei of one element that lie about as far from the defect's middle and whose principal values match within about 5% of the largest, by symmetry or by chance. Its values are their mean, and its place, neighbours and axis are those of one of them. Only the defect's own atoms, those with the most spin and the most strongly coupled are given, and none that lies nearly as close to the defect's image in the next cell. The values are for one frozen structure, whose spin can be gathered on fewer atoms than ESR finds. A real centre that hops or tunnels between like distortions shows their average, and one on another of the host's sites may differ.", "approximate_point_group": "C1", "shells": [{"nucleus": "³¹P", "count": 1, "role": "the defect's own and the one with the most spin in HSE06", "place_Å": "1.47 1.45 0.22", "neighbours": "2 N at 1.73 to 1.76 Å", "spin_on_each_atom": {"HSE06": 0.577, "DD-PBE0": 0.577, "r²SCAN": 0.566, "PBEsol": 0.528}, "spin_in_its_sphere_in_HSE06": {"s": 0.022, "p": 0.355, "d": 0.012}, "isotropic_a_MHz": {"HSE06": 328, "DD-PBE0": 324, "r²SCAN": 443, "PBEsol": 238}, "axial_b_MHz": {"HSE06": 263, "DD-PBE0": 263, "r²SCAN": 259, "PBEsol": 237}, "principal_values_in_HSE06_MHz": [854, 79.1, 51.8], "axis_of_b_in_HSE06": "0.01 0.56 0.83"}, {"nucleus": "³¹P", "count": 1, "role": "the defect's own", "place_Å": "-1.63 -1.90 -0.11", "from_the_nearest_atom_with_the_most_spin_Å": 4.57, "neighbours": "4 N at 1.54 to 1.70 Å", "spin_on_each_atom": {"HSE06": 0.0, "DD-PBE0": 0.0, "r²SCAN": 0.0, "PBEsol": 0.0}, "isotropic_a_MHz": {"HSE06": -0.23, "DD-PBE0": -0.24, "r²SCAN": -0.21, "PBEsol": -0.32}, "axial_b_MHz": {"HSE06": 0.27, "DD-PBE0": 0.27, "r²SCAN": 0.27, "PBEsol": 0.26}, "principal_values_in_HSE06_MHz": [-0.59, -0.4, 0.31], "axis_of_b_in_HSE06": "0.79 0.60 -0.07"}, {"nucleus": "¹⁴N", "count": 1, "place_Å": "1.07 -0.09 -1.65", "from_the_nearest_atom_with_the_most_spin_Å": 2.45, "neighbours": "2 Si at 1.64 Å", "spin_on_each_atom": {"HSE06": 0.102, "DD-PBE0": 0.102, "r²SCAN": 0.104, "PBEsol": 0.102}, "spin_in_its_sphere_in_HSE06": {"s": 0.012, "p": 0.058}, "isotropic_a_MHz": {"HSE06": 35.6, "DD-PBE0": 35.6, "r²SCAN": 38.2, "PBEsol": 30.9}, "core's_part_of_a_in_HSE06_MHz": -3.78, "axial_b_MHz": {"HSE06": 4.49, "DD-PBE0": 4.49, "r²SCAN": 4.71, "PBEsol": 4.27}, "principal_values_in_HSE06_MHz": [44.6, 31.2, 31.1], "axis_of_b_in_HSE06": "0.18 0.77 0.61", "quadrupole_coupling_eQVzz/h_MHz": {"HSE06": -1.36, "DD-PBE0": -1.36, "r²SCAN": -1.34, "PBEsol": -1.31}, "η_in_HSE06": 0.51}, {"nucleus": "²⁹Si", "count": 1, "place_Å": "0.19 0.49 2.75", "from_the_nearest_atom_with_the_most_spin_Å": 2.99, "neighbours": "4 N at 1.73 to 1.76 Å", "spin_on_each_atom": {"HSE06": 0.007, "DD-PBE0": 0.007, "r²SCAN": 0.008, "PBEsol": 0.009}, "spin_in_its_sphere_in_HSE06": {"s": 0.004, "p": 0.003, "d": 0.001}, "isotropic_a_MHz": {"HSE06": -33.8, "DD-PBE0": -33.8, "r²SCAN": -35.2, "PBEsol": -38.3}, "axial_b_MHz": {"HSE06": -1.64, "DD-PBE0": -1.64, "r²SCAN": -1.63, "PBEsol": -1.65}, "principal_values_in_HSE06_MHz": [-37.1, -32.4, -32.0], "axis_of_b_in_HSE06": "0.80 0.24 -0.55"}, {"nucleus": "²⁹Si", "count": 1, "place_Å": "-0.06 3.12 -1.56", "from_the_nearest_atom_with_the_most_spin_Å": 2.88, "neighbours": "4 N at 1.73 to 1.75 Å", "spin_on_each_atom": {"HSE06": 0.016, "DD-PBE0": 0.016, "r²SCAN": 0.017, "PBEsol": 0.019}, "spin_in_its_sphere_in_HSE06": {"s": 0.003, "p": 0.005, "d": 0.003}, "isotropic_a_MHz": {"HSE06": -29.6, "DD-PBE0": -29.6, "r²SCAN": -33.2, "PBEsol": -35.5}, "axial_b_MHz": {"HSE06": -2.13, "DD-PBE0": -2.12, "r²SCAN": -2.33, "PBEsol": -2.29}, "principal_values_in_HSE06_MHz": [-33.9, -27.8, -27.2], "axis_of_b_in_HSE06": "0.42 0.74 -0.52"}, {"nucleus": "²⁹Si", "count": 1, "place_Å": "-0.06 3.19 1.37", "from_the_nearest_atom_with_the_most_spin_Å": 2.59, "neighbours": "4 N at 1.72 to 1.74 Å", "spin_on_each_atom": {"HSE06": 0.042, "DD-PBE0": 0.042, "r²SCAN": 0.041, "PBEsol": 0.045}, "spin_in_its_sphere_in_HSE06": {"s": 0.001, "p": 0.004, "d": 0.011}, "isotropic_a_MHz": {"HSE06": -12.1, "DD-PBE0": -12.1, "r²SCAN": -10.4, "PBEsol": -15.1}, "axial_b_MHz": {"HSE06": -2.06, "DD-PBE0": -2.05, "r²SCAN": -2.19, "PBEsol": -2.45}, "principal_values_in_HSE06_MHz": [-16.2, -10.4, -9.54], "axis_of_b_in_HSE06": "0.74 -0.36 0.56"}, {"nucleus": "¹⁴N", "count": 1, "place_Å": "1.32 4.25 1.37", "from_the_nearest_atom_with_the_most_spin_Å": 3.04, "neighbours": "3 Si at 1.72 to 1.74 Å", "spin_on_each_atom": {"HSE06": 0.042, "DD-PBE0": 0.042, "r²SCAN": 0.043, "PBEsol": 0.044}, "spin_in_its_sphere_in_HSE06": {"s": 0.002, "p": 0.019}, "isotropic_a_MHz": {"HSE06": 4.56, "DD-PBE0": 4.56, "r²SCAN": 5.75, "PBEsol": 3.83}, "core's_part_of_a_in_HSE06_MHz": -1.55, "axial_b_MHz": {"HSE06": 1.74, "DD-PBE0": 1.75, "r²SCAN": 1.9, "PBEsol": 1.73}, "principal_values_in_HSE06_MHz": [8.04, 2.86, 2.78], "axis_of_b_in_HSE06": "-0.31 0.95 0.08", "quadrupole_coupling_eQVzz/h_MHz": {"HSE06": -2.46, "DD-PBE0": -2.47, "r²SCAN": -2.43, "PBEsol": -2.27}, "η_in_HSE06": 0.15}, {"nucleus": "¹⁴N", "count": 1, "place_Å": "1.15 0.14 1.35", "from_the_nearest_atom_with_the_most_spin_Å": 1.76, "neighbours": "2 Si at 1.73 Å and 1 P at 1.76 Å", "spin_on_each_atom": {"HSE06": 0.056, "DD-PBE0": 0.056, "r²SCAN": 0.057, "PBEsol": 0.057}, "spin_in_its_sphere_in_HSE06": {"s": 0.001, "p": 0.024}, "isotropic_a_MHz": {"HSE06": 0.93, "DD-PBE0": 0.91, "r²SCAN": 3.44, "PBEsol": -0.41}, "core's_part_of_a_in_HSE06_MHz": -2.12, "axial_b_MHz": {"HSE06": 2.54, "DD-PBE0": 2.55, "r²SCAN": 2.7, "PBEsol": 2.43}, "principal_values_in_HSE06_MHz": [6.01, -1.85, -1.39], "axis_of_b_in_HSE06": "0.40 0.81 0.43", "quadrupole_coupling_eQVzz/h_MHz": {"HSE06": -2.89, "DD-PBE0": -2.9, "r²SCAN": -2.84, "PBEsol": -2.65}, "η_in_HSE06": 0.52}], "agreement_between_methods": {"about": "Each is against HSE06. The overlap is 1 − Σ|s − s′|/Σ(|s| + |s′|) over all atoms, and is 1 where their spins are the same. The counts and the mean are over the shells above that have a principal value of 5 MHz or more in HSE06, and the mean is of the changes' sizes, in the principal value whose axis lies nearest to that of HSE06's largest. DD-PBE0 has nearly HSE06's share of exact exchange in this host, so their agreement is little test.", "DD-PBE0": {"overlap_of_the_atoms'_spins": 1.0, "shells_with_the_same_sign_of_a": "7 of 7", "same_strongest_shell": true, "mean_change_in_the_largest_principal_value_percent": 0}, "r²SCAN": {"overlap_of_the_atoms'_spins": 0.99, "shells_with_the_same_sign_of_a": "7 of 7", "same_strongest_shell": true, "mean_change_in_the_largest_principal_value_percent": 16}, "PBEsol": {"overlap_of_the_atoms'_spins": 0.95, "shells_with_the_same_sign_of_a": "6 of 7", "same_strongest_shell": true, "mean_change_in_the_largest_principal_value_percent": 17}}, "host_crystal": {"space_group": "P6_3/m", "primitive_cell_Å": ["0.0000 0.0000 -2.9061", "3.8027 -6.5865 0.0000", "-7.6055 0.0000 0.0000"], "supercell_matrix": [[0, 2, 1], [0, 1, -1], [-4, -1, 0]], "nearest_image_Å": 13.2}, "run_times": ["a rough start in PBEsol or PBEsol+U, an HSE06 relaxation, and the couplings in HSE06 and then in the three other methods, in VASP (168 atoms): 4,616 s on 16 vCPUs (AMD EPYC)."]}